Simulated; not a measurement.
{"formula": "MgAu8Al2", "space_group": "P-1", "property": "plasma frequency and Fermi velocity", "method": {"name": "r²SCAN", "program": "The DFT code and BoltzTraP2 26.3.1", "known_error": "In our tests on 28 metals, its plasma frequencies missed the measured ones by 13% in the median and were mostly too high, most of all in the magnets Fe and FeSn, at 1.7 and 2.6 times the measured."}, "notes": ["BoltzTraP2 interpolated the bands from 1562 irreducible k-points. The sums over the Fermi surface are at 300 K, without spin–orbit coupling. The plasma frequency is Drude's, unscreened. All electrons are taken to have one mean free path λ, which isn't calculated. Correlations that make electrons heavier are left out."], "values": {"plasma_frequency_eV": 5.63, "rms_fermi_velocity_1e5_m_per_s": 9.94, "resistivity_times_mean_free_path_1e-16_ohm_m2": 16.3, "lowest_plasma_frequency_eV": 5.14, "highest_plasma_frequency_eV": 5.9, "resistivity_times_mean_free_path_along_best_axis_1e-16_ohm_m2": 14.7, "resistivity_times_mean_free_path_along_worst_axis_1e-16_ohm_m2": 19.3}, "structure": {"cell": {"a": 4.857, "b": 6.026, "c": 7.439, "alpha": 108.55, "beta": 105.72, "gamma": 99}, "sites": [["Mg", "1a", 0, 0, 0], ["Au", "2i", 0.184, 0.9653, 0.3805], ["Au", "2i", 0.2157, 0.452, 0.3424], ["Au", "2i", 0.299, 0.6464, 0.0444], ["Au", "2i", 0.3687, 0.8559, 0.7594], ["Al", "2i", 0.2641, 0.3761, 0.6823]], "relaxed_in": "r²SCAN", "starting_structure": "a calculated one from the Alexandria database"}, "ground_state": {"method": "r²SCAN", "program": "dft", "energy_above_hull_meV_per_atom": 12, "magnetic_order": "none"}, "notes_on_the_results": {"notes": ["The plasma frequency is 5.90 eV at 18° from a, 5.83 at 10° from b and 5.14 at 11° from the normal to the ab plane, with a root mean square of 5.63. On their own k-mesh, these sums have 0.21 states per eV and atom at the Fermi level.", "The resistivity times λ is 14.7 × 10⁻¹⁶ Ω m² at 5° from a, 15.6 at 10° from b and 19.3 at 8° from the normal to the ab plane, with a harmonic mean of 16.3."]}, "run_times": {"this_property": ["r²SCAN single point with band energies, 6 runs (11 atoms, 240 k-points): from 12 s (bands at 212 k-points) to 45 s (bands at 320 k-points) on 16 vCPUs, summing to 2.8 min.", "BoltzTraP2, band interpolation and Boltzmann transport, 3 runs (11 atoms, 5 bands): from 9 s (608 irreducible k-points) to 14 s (1,562 irreducible k-points) on 4 vCPUs (AMD EPYC), summing to 33 s.", "Together these used 46 vCPU-minutes."]}}